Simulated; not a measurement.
{"material": "amorphous SiO₂/largely crystalline HfO₂ with an oxide layer of 75% Sr and 25% V", "family": "dipole layers between amorphous silica and largely crystalline hafnia", "design": {"dopant": "V", "codopant": "Sr", "share": 75}, "added_cations_1e14_per_cm2": {"Sr": 5.44, "V": 1.81}, "method": "Learned potentials made this structure. NEP89 quenched the two films, and PET-MAD relaxed them, and then, with every mass set to 25 u, melted the middle of the stack at 5000 K, held it at 3200 K for 4.5 ps, cooled it to 1400 K in 9 ps and then to 100 K, and relaxed it. r²SCAN at 500 eV (PAW, Γ point, dipole correction) then relaxed it for up to 12 steps, towards 0.12 eV/Å. Atoms tagged 0 stayed where the potentials put them, and those tagged 2 moved as one body. The undoped stacks' and crystalline oxides' values were calculated beforehand in the DFT code, with the same PAW files. A threshold shift is the vacuum step of a blank, which is the same stack with a layer of HfO₂, less this stack's.", "check_against_measurements": "This method missed its check: for six elements, differences between mean shifts were 0.32 V off, where 0.25 was allowed and predicting no change gives 0.44. That supports a large change's direction, and not its size. The other quantities are unchecked. Measured with Sr alone, in other stacks: the most negative of five caps of unknown dose (Kirsch et al., Applied Physics Letters, 2008), whose shifts were 0.25 to 0.6 V in size (Sivasubramani et al., VLSI Symposium 2007). No measured shift was compared for V.", "limits": "There is no silicon channel, gate metal or fixed charge, and the layer was put at the interface by hand. The potentials have no explicit long-range electrostatics. PET-MAD's energies favour large dipoles more than r²SCAN's do, so it probably exaggerates differences between layers. The slab's free faces can set its gap. The melt's height is fixed by an assumed volume for each oxide, which the added thickness mostly repeats.", "note": "This is one small glass. Its step scatters from glass to glass by 0.6 to 1.2 V, depending on the layer, so only the mean of many is a prediction. A state's shares are as the DFT code divides it among the atoms, and another division would give other shares.", "zero_of_the_shifts": "The blank only adds HfO₂ to HfO₂, which should shift nothing, yet its vacuum step lies 0.26 ± 0.05 V from that of the stack with no layer, for an unknown cause. So the zero of these shifts is unsure by about that much, and those from the blank were mostly more negative than the measured ones.", "threshold_shift_of_all_cells_V": {"mean": -0.966, "standard_error": 0.083, "cells": 128, "mean_from_the_stack_with_no_layer": -0.702}, "r2SCAN": {"vacuum_step_hafnia_less_silica_eV": -0.595, "slab_gap_eV": 3.043, "highest_filled_state_shares": {"Si": 0.0, "O": 0.95, "Hf": 0.05, "V": 0.0, "Sr": 0.0}, "lowest_empty_state_shares": {"Si": 0.0, "O": 0.28, "Hf": 0.03, "V": 0.68, "Sr": 0.01}, "threshold_shift_V": -0.945, "largest_force_left_eV_per_angstrom": 0.106, "dopants": {"Sr": {"effective_coordination_number": 5.6, "oxygen_bond_angstrom": 2.539, "share_of_its_oxygens_on_Si": 0.46, "share_of_its_oxygens_on_Hf": 0.5}, "V": {"effective_coordination_number": 3.83, "oxygen_bond_angstrom": 1.707, "share_of_its_oxygens_on_Si": 0.12, "share_of_its_oxygens_on_Hf": 0.5}}, "Si_O_Si_bridges": 44, "oxygens_on_one_Si": 8, "O_O_bonds": 0}, "structure_from_the_learned_potentials": {"cell_angstrom": [10.5, 10.5, 30.0], "elements": "Si O Si O O O O Si Si Si O Si Si O O O O O Si O O O Si Si O O Si O O Si Si O Si O O O O O Si O O Si O O O O O Si Si O O O O Si Si O O O O O O Si Si O O O O Si O Si O O O Hf Hf O Hf Hf O Hf Hf O O O O O O O O O Hf Hf Hf O O O O O O O Hf Hf Hf Hf O O O O Hf O O O Hf O O Hf O O O O O Hf O O O O O Hf O O O O Hf O Hf Hf Hf Hf O O O O O Hf O V Sr O Sr O Sr O V O Sr O Sr O O Sr O O O", "tags": "1111100100001101100111010101011000010011100001010010110000011100101110112221112112112111112221111212111212121111121222121121221211121111121112211111111111111111111", "positions_angstrom": [[6.38, 6.973, 9.986], [3.638, 7.759, 12.617], [0.305, 3.458, 10.58], [4.38, 2.105, 13.101], [7.36, 0.345, 10.328], [4.228, 0.771, 6.379], [3.615, 0.023, 8.734], [0.07, 6.46, 10.555], [8.544, 1.323, 6.495], [1.654, 8.799, 7.0], [7.317, 7.693, 6.476], [6.32, 3.353, 6.531], [7.947, 3.283, 11.348], [7.062, 3.756, 10.113], [10.498, 6.438, 8.92], [6.628, 6.129, 11.356], [8.386, 4.483, 12.321], [3.289, 8.769, 6.83], [4.272, 9.977, 7.349], [6.639, 8.484, 10.48], [1.258, 7.367, 11.212], [7.877, 6.686, 13.659], [1.027, 1.058, 6.211], [5.742, 3.091, 9.509], [3.034, 5.487, 8.396], [5.129, 1.956, 10.471], [7.544, 6.204, 7.119], [9.17, 6.854, 11.294], [8.376, 9.32, 8.36], [5.487, 1.669, 12.039], [7.62, 9.622, 14.363], [3.107, 3.1, 7.505], [0.102, 6.146, 7.341], [7.594, 2.522, 5.947], [7.888, 10.376, 6.079], [4.024, 7.632, 16.22], [9.104, 5.886, 6.812], [1.35, 9.315, 8.541], [0.558, 0.722, 11.367], [9.88, 0.258, 10.29], [0.347, 4.959, 11.135], [2.081, 4.222, 8.041], [1.308, 1.248, 7.816], [0.946, 4.78, 7.033], [2.177, 1.953, 5.432], [0.677, 0.054, 12.787], [8.712, 1.345, 8.14], [6.834, 9.763, 11.431], [7.343, 9.203, 7.08], [6.665, 4.953, 6.539], [5.531, 4.599, 18.096], [1.139, 9.95, 5.952], [5.523, 10.496, 12.088], [3.905, 5.614, 9.739], [8.544, 0.18, 9.264], [5.803, 9.532, 7.471], [6.145, 2.661, 8.01], [0.892, 7.412, 6.691], [7.179, 6.339, 8.698], [6.903, 3.429, 15.057], [1.263, 3.524, 9.284], [2.497, 6.738, 12.162], [2.012, 0.276, 8.928], [4.918, 3.121, 5.694], [3.158, 5.56, 11.176], [10.025, 1.533, 5.85], [1.922, 0.535, 10.492], [8.027, 6.069, 12.224], [4.697, 4.26, 9.625], [3.613, 2.255, 6.205], [4.81, 6.929, 9.608], [8.977, 9.087, 15.098], [2.015, 9.649, 22.719], [9.021, 7.978, 23.849], [0.282, 5.541, 22.241], [5.642, 2.071, 19.678], [9.022, 2.56, 21.558], [7.2, 4.118, 19.104], [9.031, 4.552, 22.746], [2.368, 8.871, 16.731], [5.594, 7.72, 20.109], [7.272, 6.733, 23.977], [1.853, 5.951, 13.401], [7.241, 3.67, 21.209], [5.52, 1.586, 23.423], [10.212, 6.956, 16.598], [5.379, 10.356, 18.452], [3.286, 2.183, 17.939], [0.844, 2.392, 11.698], [7.172, 1.966, 17.324], [3.762, 0.25, 23.256], [7.264, 0.25, 23.268], [5.519, 7.986, 23.842], [3.861, 10.169, 16.198], [3.751, 3.616, 21.251], [7.777, 9.468, 12.719], [2.008, 1.598, 19.992], [3.774, 9.172, 24.559], [7.12, 9.02, 20.293], [9.022, 1.582, 23.439], [0.618, 0.302, 19.274], [9.223, 8.667, 17.191], [4.073, 5.95, 17.527], [3.782, 5.544, 22.239], [1.588, 8.983, 14.973], [2.021, 1.586, 23.421], [3.973, 8.952, 20.343], [2.01, 7.079, 22.042], [7.255, 0.688, 19.114], [3.966, 1.068, 21.449], [7.568, 0.716, 14.72], [0.368, 9.724, 17.296], [1.993, 2.692, 21.686], [5.532, 4.558, 22.736], [4.083, 5.017, 15.82], [0.261, 0.248, 23.266], [5.512, 7.078, 22.037], [3.772, 6.731, 23.98], [8.86, 4.776, 18.306], [0.267, 9.168, 24.568], [1.539, 4.46, 17.702], [9.068, 8.524, 20.484], [7.261, 9.171, 24.568], [0.588, 8.988, 20.361], [2.031, 4.556, 22.738], [0.272, 6.727, 23.986], [7.31, 1.028, 21.416], [7.287, 5.542, 22.239], [0.261, 3.6, 21.22], [9.123, 10.224, 19.233], [7.04, 2.242, 12.223], [5.521, 9.651, 22.707], [5.492, 9.096, 16.829], [3.809, 6.302, 20.229], [10.498, 5.814, 18.275], [2.291, 7.812, 20.081], [5.493, 2.639, 21.679], [2.018, 7.981, 23.848], [9.43, 2.621, 15.575], [6.974, 5.949, 20.236], [0.02, 0.995, 21.377], [9.025, 7.075, 22.041], [9.015, 9.645, 22.722], [3.856, 0.713, 19.452], [9.164, 7.474, 18.847], [7.837, 2.23, 15.685], [5.306, 6.625, 14.207], [7.443, 9.588, 17.327], [4.898, 2.787, 16.269], [2.416, 9.916, 18.648], [0.192, 0.597, 15.117], [5.508, 7.426, 18.11], [1.813, 2.782, 17.26], [8.464, 2.346, 19.553], [3.283, 9.966, 13.481], [0.577, 6.155, 20.214], [2.457, 3.658, 13.441], [6.251, 8.897, 14.885], [9.29, 2.89, 10.497], [10.403, 7.292, 14.164], [2.031, 2.529, 15.573], [2.251, 7.171, 18.116], [0.546, 1.785, 17.738]]}, "structure_after_r2SCAN": {"cell_angstrom": [10.5, 10.5, 30.0], "elements": "Si O Si O O O O Si Si Si O Si Si O O O O O Si O O O Si Si O O Si O O Si Si O Si O O O O O Si O O Si O O O O O Si Si O O O O Si Si O O O O O O Si Si O O O O Si O Si O O O Hf Hf O Hf Hf O Hf Hf O O O O O O O O O Hf Hf Hf O O O O O O O Hf Hf Hf Hf O O O O Hf O O O Hf O O Hf O O O O O Hf O O O O O Hf O O O O Hf O Hf Hf Hf Hf O O O O O Hf O V Sr O Sr O Sr O V O Sr O Sr O O Sr O O O", "tags": "1111100100001101100111010101011000010011100001010010110000011100101110112221112112112111112221111212111212121111121222121121221211121111121112211111111111111111111", "positions_angstrom": [[6.353, 7.005, 9.947], [3.654, 7.873, 12.451], [0.332, 3.472, 10.588], [4.429, 2.17, 13.118], [7.308, 0.391, 10.248], [4.228, 0.771, 6.379], [3.615, 0.023, 8.734], [0.074, 6.468, 10.539], [8.544, 1.323, 6.495], [1.654, 8.799, 7.0], [7.317, 7.693, 6.476], [6.32, 3.353, 6.531], [7.976, 3.298, 11.315], [7.113, 3.765, 10.066], [10.498, 6.438, 8.92], [6.593, 6.148, 11.311], [8.388, 4.514, 12.276], [3.289, 8.769, 6.83], [4.272, 9.977, 7.349], [6.619, 8.516, 10.425], [1.253, 7.422, 11.117], [7.835, 6.731, 13.58], [1.027, 1.058, 6.211], [5.762, 3.142, 9.498], [3.034, 5.487, 8.396], [5.095, 2.059, 10.478], [7.544, 6.204, 7.119], [9.162, 6.859, 11.249], [8.376, 9.32, 8.36], [5.499, 1.719, 12.024], [7.562, 9.668, 14.235], [3.107, 3.1, 7.505], [0.102, 6.146, 7.341], [7.594, 2.522, 5.947], [7.888, 10.376, 6.079], [3.995, 7.564, 15.904], [9.104, 5.886, 6.812], [1.35, 9.315, 8.541], [0.537, 0.741, 11.342], [9.859, 0.263, 10.274], [0.375, 4.978, 11.136], [2.081, 4.222, 8.041], [1.308, 1.248, 7.816], [0.946, 4.78, 7.033], [2.177, 1.953, 5.432], [0.632, 0.011, 12.72], [8.712, 1.345, 8.14], [6.792, 9.812, 11.354], [7.343, 9.203, 7.08], [6.665, 4.953, 6.539], [5.414, 4.456, 17.691], [1.139, 9.95, 5.952], [5.493, 10.549, 12.019], [3.917, 5.668, 9.712], [8.544, 0.18, 9.264], [5.803, 9.532, 7.471], [6.145, 2.661, 8.01], [0.892, 7.412, 6.691], [7.179, 6.339, 8.698], [6.872, 3.521, 14.829], [1.291, 3.526, 9.292], [2.501, 6.845, 12.077], [2.012, 0.276, 8.928], [4.918, 3.121, 5.694], [3.18, 5.617, 11.149], [10.025, 1.533, 5.85], [1.908, 0.563, 10.478], [8.003, 6.087, 12.166], [4.793, 4.374, 9.578], [3.613, 2.255, 6.205], [4.79, 7.002, 9.546], [8.918, 9.133, 14.956], [1.922, 9.364, 22.382], [8.928, 7.692, 23.512], [0.189, 5.256, 21.904], [5.59, 2.004, 19.332], [8.94, 2.313, 21.245], [6.997, 3.8, 18.736], [8.937, 4.266, 22.409], [2.341, 8.778, 16.507], [5.538, 7.461, 19.796], [7.179, 6.447, 23.64], [1.843, 6.103, 13.324], [7.169, 3.393, 20.893], [5.426, 1.3, 23.086], [10.024, 6.843, 16.327], [5.274, 10.188, 18.297], [3.248, 2.269, 17.607], [0.847, 2.396, 11.698], [7.066, 2.029, 17.098], [3.669, -0.035, 22.919], [7.17, -0.036, 22.931], [5.425, 7.701, 23.506], [3.838, 10.12, 15.96], [3.667, 3.336, 20.938], [7.778, 9.528, 12.6], [1.885, 1.542, 19.596], [3.68, 8.887, 24.222], [7.07, 8.765, 20.009], [8.929, 1.296, 23.102], [0.587, 0.096, 18.991], [9.129, 8.561, 17.011], [4.005, 5.84, 17.166], [3.689, 5.259, 21.902], [1.545, 8.968, 14.773], [1.928, 1.3, 23.084], [3.863, 8.522, 20.086], [1.917, 6.793, 21.705], [7.201, 0.434, 18.884], [3.851, 0.821, 21.078], [7.432, 0.757, 14.586], [0.341, 9.507, 17.09], [1.903, 2.43, 21.387], [5.439, 4.273, 22.399], [3.919, 4.91, 15.427], [0.168, -0.038, 22.929], [5.419, 6.792, 21.7], [3.678, 6.445, 23.643], [8.663, 4.504, 17.945], [0.174, 8.882, 24.231], [1.27, 4.318, 17.293], [9.027, 8.286, 20.214], [7.168, 8.885, 24.231], [0.55, 8.737, 20.0], [1.938, 4.27, 22.401], [0.179, 6.441, 23.649], [7.172, 0.752, 21.076], [7.194, 5.257, 21.902], [0.166, 3.332, 20.918], [9.076, 9.955, 18.919], [7.065, 2.252, 12.17], [5.427, 9.365, 22.37], [5.423, 9.016, 16.618], [3.704, 5.94, 19.87], [10.223, 5.611, 17.95], [2.226, 7.476, 19.775], [5.417, 2.395, 21.389], [1.924, 7.696, 23.511], [9.376, 2.641, 15.341], [6.822, 5.654, 19.909], [-0.022, 0.72, 21.05], [8.931, 6.789, 21.704], [8.922, 9.36, 22.385], [3.777, 0.83, 19.036], [8.982, 7.247, 18.572], [7.773, 2.311, 15.478], [5.294, 6.631, 13.965], [7.355, 9.56, 17.107], [4.804, 2.668, 15.823], [2.441, 9.881, 18.35], [0.105, 0.556, 15.0], [5.474, 7.267, 17.779], [1.686, 2.679, 16.953], [8.441, 2.042, 19.268], [3.234, 10.04, 13.381], [0.417, 5.878, 19.871], [2.483, 3.843, 13.436], [6.207, 8.892, 14.687], [9.322, 2.909, 10.476], [10.343, 7.359, 13.979], [1.944, 2.39, 15.282], [2.232, 7.015, 17.756], [0.493, 1.578, 17.398]]}, "run_times": ["melt and quench of 2 cells with the learned potential PET-MAD, 64 runs (163 atoms): 2,560 to 5,248 s each on 4 vCPUs (AMD EPYC, Intel Xeon).", "r²SCAN relaxation, 128 runs (163 atoms): 107 to 1,574 s each on 16 vCPUs (AMD EPYC, Intel Xeon).", "HSE06 single point, 4 runs (163 atoms): 439 to 1,027 s each on 16 vCPUs (AMD EPYC, Intel Xeon)."]}